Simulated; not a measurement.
{"formula": "RaCoF4", "space_group": "P2_1", "property": "band gap", "method": {"name": "HSE06, without phonons or spin–orbit coupling, but for the values that name the coupling", "program": "dft", "known_error": "In our tests on 44 magnetic insulators of 3d metals, HSE06 missed the measured gap, mostly an edge of absorption, by 0.7 eV on average, and was usually too wide."}, "notes": ["Whether the gap is direct is judged in the zone of the magnetic cell, which is twice as large as the crystal's primitive cell and folds its bands.", "Excitations within a partly filled d shell can absorb light far below this gap.", "That is with the moments along c, and is only an estimate, since a magnet's band edges may be other states in the two methods.", "The remaining notes are on the crystal's structure and ground state.", "Nearly all the compounds of Ra from which the hull is built are copies of like elements' compounds, so a missing competing phase is likelier than usual.", "r²SCAN+U can choose the wrong magnetic order, or give one to a crystal that really has none.", "With a U, an order of the d orbitals can distort a crystal far more than it really does."], "structure": {"cell": {"a": 4.298, "b": 5.945, "c": 7.575, "beta": 106.16}, "sites": [["Ra", "2a", 0.1394, 0, 0.2811], ["Co", "2a", 0.4118, 0.0271, 0.8184], ["F", "2a", 0.0784, 0.5298, 0.1561], ["F", "2a", 0.3016, 0.2382, 0.6063], ["F", "2a", 0.3266, 0.7652, 0.6512], ["F", "2a", 0.4816, 0.3259, 0.9597]], "relaxed_in": "r²SCAN+U (U = 2.3 eV on Co)", "starting_structure": "a guess, made by putting other elements into another crystal's structure, with its cell estimated from like compounds, by learned potentials and a fit to DFT's volumes"}, "values": {"band_gap_eV": 5.13, "gap_type": "direct", "least_direct_gap_eV": 5.13, "band_gap_with_spin_orbit_eV": 5.12, "sizes_of_the_largest_moments_within_atomic_spheres_μB": {"Co": 2.62}}, "ground_state": {"method": "r²SCAN+U", "program": "dft", "energy_above_hull_meV_per_atom": 0, "band_gap_eV": 3.95, "band_gap_with_spin_orbit_eV": 3.94, "magnetic_order": "antiferromagnetic"}, "notes_on_the_results": {"notes": ["The gap with spin–orbit coupling is HSE06's, less the 0.01 eV that the coupling takes from the gap in r²SCAN+U on this structure.", "The remaining notes are on the crystal's structure and ground state.", "The crystal's structure is within 0.1 Å of space group Cmc2_1.", "The crystal's relaxation began in space group Cmc2_1 with 12 atoms in the primitive cell, and didn't keep that symmetry."]}, "run_times": {"this_property": ["HSE06 single point with band energies (24 atoms, 12 k-points, bands at 1 k-point, spin-polarised): 46 s on 32 vCPUs (Intel Xeon)."]}}